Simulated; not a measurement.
{"formula": "AgZn5Al", "space_group": "C2/c", "property": "Bader charges", "method": {"name": "r²SCAN, with Bader's analysis of the density", "program": "our DFT code", "known_error": "In our tests on over 100 crystals, our DFT code's and VASP's mean charges of an element differed by 0.01 e in the median, and by about 0.3 e at most, in perchlorates, where our DFT code's match a calculation with all the electrons."}, "notes": ["Sites are numbered by element in the order of the structure's list, and are given only where an element's atoms differ by 0.05 e or more.", "A Bader charge is not an oxidation state: in a salt it's usually smaller, and in an alloy it also counts how the atoms share the space.", "Our own script averages the atoms' charges, and gives any maximum of the density on a bond between two like atoms of a non-metal or metalloid to those atoms.", "Electrons between the atoms, as in an electride, count as an atom's unless the density has a maximum there."], "values": {"mean_charges_e": {"Ag": -0.29, "Zn": -0.11, "Al": 0.83}, "charges_of_unlike_sites_e": {"Zn1": -0.36, "Zn2": -0.04, "Zn3": -0.05}, "mean_basin_volumes_Å3": {"Ag": 19.4, "Zn": 15.4, "Al": 13.6}}, "structure": {"cell": {"a": 8.602, "b": 10.506, "c": 5.089, "beta": 106.86}, "sites": [["Ag", "4c", 0.25, 0.25, 0], ["Zn", "4e", 0, 0.6124, 0.25], ["Zn", "8f", 0.0268, 0.1311, 0.5115], ["Zn", "8f", 0.2503, 0.0066, 0.3652], ["Al", "4e", 0, 0.3531, 0.25]], "relaxed_in": "r²SCAN", "starting_structure": "a calculated one from the Alexandria database"}, "ground_state": {"method": "r²SCAN", "program": "our DFT code", "energy_above_hull_meV_per_atom": 82, "magnetic_order": "none"}, "run_times": {"this_property": ["Our DFT code, r²SCAN single point with Bader charges (14 atoms, 490 k-points): 36 s on 16 vCPUs (Intel Xeon)."]}}